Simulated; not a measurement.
{"formula": "Sc5SnSe4", "space_group": "I4/m", "property": "optical response and colour of a metal", "method": {"name": "r²SCAN", "program": "dft", "known_error": "In our tests on 21 metals, its reflectance near 633 nm missed the measured one by 4 percentage points in the median, but by 19 to 28 in copper, TiN and AuAl₂, and in an earlier test by 38 in VN."}, "notes": ["The spectrum is that of independent particles, without local fields or spin–orbit coupling. The free electrons' damping isn't calculated, but taken as 0.1 eV. The transitions between bands are smeared by 0.1 eV, and their lifetimes, which would smooth peaks and dips, are left out.", "A reflectance is a flat surface's at normal incidence, and the colour is that of its mirror reflection in daylight. They and ε are means over polarisations. The film is free-standing and has that mean ε, and the sunlight is AM1.5G. The sphere is far smaller than the wavelength, and a value for a range is a mean over photon energy.", "The lowest plasmon is taken as the first energy at which ε₁ rises through zero with an ε₂ under 2, or under 5 if that zero is sharp. The strongest peak of energy loss can lie far higher. Over 8 eV ε₁ often grazes zero, so the plasmon can be many eV wide, and another zero could have counted. Its energy hasn't been tested against measurement."], "values": {"unscreened_plasma_energy_of_free_electrons_eV": 4.19, "least_unscreened_plasma_energy_over_polarisations_eV": 4.02, "polarisation_of_plasmon_and_onset": "along c", "lowest_plasmon_eV": 17.67, "interband_onset_eV": null, "reflectance_percent": {"450 nm": 36, "550 nm": 39, "633 nm": 36, "650 nm": 35}, "permittivity_at_633_nm": {"ε1": 5.1, "ε2": 9.7}, "interband_ε2": {"0.5 eV": 22, "0.75 eV": 6.6, "1 eV": 3.7, "1.25 eV": 3.7, "1.5 eV": 5.2, "2 eV": 9.8, "3 eV": 7.7, "5 eV": 7.3}, "colour_CIELAB": {"L*": 68, "a*": -3, "b*": 2, "C*": 3}, "sunlight_absorbed_by_an_opaque_piece_percent": 54, "daylight_through_a_10_nm_film_percent": 40, "width_of_hyperbolic_range_eV": 0.0, "absorption_of_a_small_sphere_in_water_um2_per_um3": {"400 to 700 nm": 20, "700 to 1350 nm": 15}, "mean_interband_ε2_from_800_to_2500_nm": 6.4}, "structure": {"cell": {"a": 8.779, "c": 5.565}, "sites": [["Sc", "2a", 0, 0, 0], ["Sc", "8h", 0.1946, 0.3995, 0], ["Sn", "2b", 0, 0, 0.5], ["Se", "8h", 0.1018, 0.6992, 0]], "relaxed_in": "r²SCAN", "starting_structure": "a calculated one from the Alexandria database"}, "ground_state": {"method": "r²SCAN", "program": "dft", "energy_above_hull_meV_per_atom": 48, "magnetic_order": "none"}, "notes_on_the_results": {"notes": ["The free electrons' plasma energy is 4.19 eV (4.0 across c and 4.5 along c). The plasmon is given for light polarised along c, where the crystal conducts best. That polarisation's ε₁ first rises through zero at 1.38 eV, but with an ε₂ of 5.1 that is too damped to count as a plasmon. The lowest zero that is sharp, or has little loss, is the plasmon at 17.67 eV.", "Up to 8 eV, the mean ε₂ of the transitions between bands has local peaks of 11 at 2.2 eV and 8.1 at 5.3 eV. For light polarised along c, the ε₂ of the transitions between bands is already over 1 at 0.3 eV, the lowest energy that is looked at, so no onset is given. A clear window, in which it stays under 1 just above the plasmon, is looked for only where the plasmon lies under 5 eV.", "At 633 nm, depending on the polarisation, it reflects 35% across c and 37% along c, a contrast of 3 points by the unrounded values.", "Between 0.5 and 5 eV, a small sphere of it in water absorbs with its most prominent peak at 3.80 eV, where its cross-section for each volume is 45 μm² per μm³ and ε is 0.87 + 5.2i for the polarisation that absorbs most. The sphere's plasmon needs ε₁ near −3.5 and a small ε₂.", "From 7.13 eV to 7.22 eV, ε₁ is negative for one polarisation and positive for another. But to count as hyperbolic it has to be larger in size than ε₂ in both, and no such range is 0.05 eV wide. Within that stretch it comes nearest at 7.16 eV, where ε is −0.04 + 6.0i across c and 0.86 + 5.6i along c."]}, "run_times": {"this_property": ["r²SCAN single point with independent-particle optics (10 atoms, 320 k-points, 80-point k-mesh for the optics, 156 bands, k·p interpolation between the k-points): 82 s on 4 vCPUs (AMD EPYC)."]}}